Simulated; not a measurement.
{"material": "amorphous SiO₂/largely crystalline HfO₂ with an oxide layer of P, at 10.9×10¹⁴ cations/cm²", "family": "thinner and thicker dipole layers between amorphous silica and largely crystalline hafnia", "design": {"dopant": "P", "codopant": null, "share": 50, "cations": 12}, "added_cations_1e14_per_cm2": {"P": 10.88}, "method": "Learned potentials made this structure. NEP89 quenched the two films, and PET-MAD relaxed them, and then, with every mass set to 25 u, melted the middle of the stack at 5000 K, held it at 3200 K for 4.5 ps, cooled it to 1400 K in 9 ps and then to 100 K, and relaxed it. r²SCAN at 500 eV (PAW, Γ point, dipole correction) then relaxed it for up to 12 steps, towards 0.12 eV/Å. Atoms tagged 0 stayed where the potentials put them, and those tagged 2 moved as one body. The undoped stacks' and crystalline oxides' values were calculated beforehand in the DFT code, with the same PAW files. A threshold shift is the vacuum step of a blank, which is the same stack with a layer of HfO₂, less this stack's. In trials with P alone, at eight cations a cell, no chain of bonds joined the silica to the hafnia in 3 of 16 cells. The shift of such a cell is that of two separate faces with the oxide between them, and not of a bonded gate stack. The blank's layer has as many cations as this one. What HSE06 adds to the blank is taken from a blank with eight. No cell was tested for whether bonds still join the silica to the hafnia.", "check_against_measurements": "At this dose the method failed its check. With La, Al and Y, mean shifts from the blank were 0.37 V off, where predicting no shift gives 0.29, though the three came out in the measured order. From the stack with no layer, which wasn't the check's zero, they were 0.20 V off. The measured values were interpolated or scaled from other doses, and the other elements and quantities are unchecked at this one. No measured shift was compared for P.", "limits": "There is no silicon channel, gate metal or fixed charge, and the layer was put at the interface by hand. The potentials have no explicit long-range electrostatics. PET-MAD's energies favour large dipoles more than r²SCAN's do, so it probably exaggerates differences between layers. The slab's free faces can set its gap. The melt's height is fixed by an assumed volume for each oxide, which the added thickness mostly repeats.", "note": "This is one small glass. Its step scatters from glass to glass by 0.6 to 1.2 V, depending on the layer, so only the mean of many is a prediction. A state's shares are as the DFT code divides it among the atoms, and another division would give other shares.", "zero_of_the_shifts": "The blank only adds HfO₂ to HfO₂, which should shift nothing, yet its vacuum step lies 0.41 ± 0.05 V from that of the stack with no layer, for an unknown cause. So the zero of these shifts is unsure by about that much, and those from the blank were mostly more negative than the measured ones.", "threshold_shift_of_all_cells_V": {"mean": -1.039, "standard_error": 0.156, "cells": 119, "mean_from_the_stack_with_no_layer": -0.634}, "r2SCAN": {"vacuum_step_hafnia_less_silica_eV": -0.506, "slab_gap_eV": 4.389, "highest_filled_state_shares": {"O": 0.95, "Si": 0.0, "Hf": 0.05, "P": 0.0}, "lowest_empty_state_shares": {"O": 0.63, "Si": 0.3, "Hf": 0.0, "P": 0.06}, "threshold_shift_V": -1.271, "largest_force_left_eV_per_angstrom": 0.078, "dopants": {"P": {"effective_coordination_number": 3.89, "oxygen_bond_angstrom": 1.536, "share_of_its_oxygens_on_Si": 0.33, "share_of_its_oxygens_on_Hf": 0.49}}, "Si_O_Si_bridges": 41, "oxygens_on_one_Si": 15, "O_O_bonds": 0}, "structure_from_the_learned_potentials": {"cell_angstrom": [10.5, 10.5, 32.0], "elements": "O Si O Si O O O O O O Si O Si O O O O Si O Si O O O Si O O Si O O O O Si Si Si O O Si O Si O O O O O O O Si Si Si O Si O Si Si O Si O O O O Si O Si Si O O O O O O Si O O Hf O O O O O O O Hf O O Hf O O Hf Hf Hf Hf O O O O O Hf O O O O O Hf O Hf Hf Hf O Hf O Hf Hf O O O Hf O Hf Hf O O O O Hf O O O O O O Hf O O Hf O O Hf O O Hf Hf O O O P O O O O P P O O P O O P P O O P O P O O O O O O O P O O O O O P O P P O O O O O O", "tags": "100011000101101101011011100110011111000111001110001001111000010000000100112112122211122211122211212112212121122112112112212212222112221121122211111111111111111111111111111111111111111111", "positions_angstrom": [[1.634, 3.274, 10.012], [8.499, 0.38, 6.329], [6.005, 5.307, 7.921], [9.253, 5.872, 6.864], [5.222, 1.169, 12.244], [6.698, 3.678, 10.009], [2.183, 1.842, 8.109], [8.112, 10.235, 7.772], [0.698, 2.908, 6.189], [6.762, 8.724, 8.842], [9.8, 2.844, 7.036], [2.685, 5.598, 10.406], [1.023, 1.892, 9.22], [5.594, 0.103, 7.302], [3.525, 2.413, 13.928], [7.61, 2.161, 11.661], [1.512, 9.627, 7.778], [6.426, 6.879, 11.452], [10.091, 1.973, 8.373], [8.19, 7.949, 9.157], [4.088, 3.974, 9.258], [7.318, 10.379, 5.317], [6.366, 0.726, 9.799], [5.094, 2.298, 13.404], [7.162, 9.991, 11.942], [7.854, 5.862, 6.031], [1.434, 7.113, 6.014], [9.876, 10.361, 12.016], [2.827, 8.181, 9.738], [1.994, 0.681, 5.749], [9.397, 4.352, 7.402], [10.358, 9.761, 10.612], [9.904, 9.939, 13.571], [10.459, 2.359, 14.834], [6.842, 7.727, 12.803], [4.86, 7.289, 11.06], [5.011, 2.874, 6.114], [5.503, 6.865, 5.814], [4.252, 7.87, 5.821], [7.679, 7.082, 10.424], [0.528, 8.284, 11.091], [0.802, 0.498, 10.067], [9.069, 6.907, 8.127], [4.816, 9.271, 5.105], [9.271, 9.115, 9.637], [6.346, 5.354, 11.731], [7.065, 3.832, 11.685], [2.5, 8.381, 8.17], [2.096, 2.129, 6.505], [8.59, 2.023, 6.306], [3.284, 7.076, 10.849], [5.71, 4.23, 5.533], [5.738, 3.947, 8.797], [9.666, 4.864, 13.058], [8.645, 4.438, 11.932], [6.608, 0.945, 11.408], [10.362, 3.523, 13.687], [1.685, 7.072, 7.634], [0.053, 6.23, 5.896], [9.991, 10.393, 6.023], [1.025, 9.971, 6.248], [6.049, 3.491, 12.996], [6.66, 10.376, 8.484], [6.28, 5.552, 6.32], [3.852, 8.416, 7.288], [5.303, 1.534, 5.232], [3.381, 3.003, 6.08], [5.571, 2.79, 7.658], [1.128, 8.597, 5.42], [0.467, 8.557, 13.559], [5.718, 0.02, 5.679], [2.946, 6.941, 5.329], [2.746, 0.404, 20.861], [5.988, 4.486, 18.612], [6.525, 9.09, 25.075], [5.649, 2.666, 19.779], [8.389, 10.348, 23.224], [6.522, 3.843, 25.076], [1.164, 2.239, 22.0], [8.275, 3.517, 26.887], [8.275, 8.768, 26.888], [4.773, 4.957, 25.37], [4.749, 7.548, 22.832], [1.305, 0.022, 23.274], [10.066, 1.155, 22.832], [10.023, 9.091, 25.071], [1.281, 1.075, 26.834], [8.273, 10.206, 25.361], [0.58, 3.006, 20.15], [2.887, 1.178, 22.682], [6.308, 6.023, 22.72], [10.027, 1.116, 24.88], [4.775, 1.075, 26.834], [3.021, 3.844, 25.077], [10.216, 3.687, 18.317], [8.632, 2.46, 23.181], [4.775, 10.205, 25.362], [4.674, 10.495, 23.124], [1.272, 3.515, 26.895], [9.446, 7.016, 20.792], [7.046, 6.087, 18.822], [6.524, 6.367, 24.885], [3.023, 7.621, 26.466], [2.234, 3.871, 19.475], [3.023, 2.368, 26.462], [6.219, 0.492, 19.148], [10.024, 2.37, 26.462], [4.612, 5.087, 23.292], [0.661, 7.796, 19.913], [1.269, 8.768, 26.889], [1.274, 4.955, 25.369], [10.096, 5.869, 22.397], [9.852, 7.502, 18.26], [3.026, 1.121, 24.874], [9.253, 1.317, 20.941], [2.972, 6.388, 22.746], [4.77, 3.515, 26.89], [7.883, 7.682, 19.554], [5.535, 9.048, 21.681], [10.027, 3.84, 25.075], [8.267, 1.078, 26.832], [1.352, 5.202, 23.277], [1.28, 6.327, 26.838], [1.272, 10.207, 25.361], [8.222, 5.436, 23.151], [3.028, 6.371, 24.882], [3.022, 9.095, 25.08], [10.023, 6.367, 24.885], [8.276, 6.327, 26.84], [4.085, 5.282, 18.606], [7.054, 1.36, 22.907], [6.522, 1.117, 24.876], [4.775, 8.764, 26.888], [6.525, 7.619, 26.466], [10.18, 4.407, 21.124], [1.287, 7.314, 21.802], [10.024, 7.623, 26.464], [6.317, 0.509, 21.206], [6.932, 7.527, 21.529], [6.522, 2.37, 26.46], [8.276, 4.957, 25.367], [4.774, 6.324, 26.844], [3.86, 8.726, 20.642], [8.232, 0.665, 18.817], [3.028, 4.03, 10.404], [5.641, 4.8, 20.799], [0.244, 1.179, 19.094], [8.478, 9.257, 13.921], [2.53, 0.16, 14.662], [5.286, 3.316, 21.188], [3.174, 9.856, 19.827], [3.94, 2.807, 21.666], [6.365, 9.071, 19.691], [2.838, 5.295, 19.49], [5.998, 9.655, 14.242], [8.986, 7.369, 15.901], [7.007, 9.199, 13.308], [9.623, 5.983, 15.628], [10.1, 9.51, 16.586], [3.504, 3.546, 11.693], [9.268, 8.423, 17.104], [7.749, 3.391, 17.962], [0.876, 7.574, 12.422], [0.572, 5.83, 15.596], [8.885, 5.598, 14.295], [5.339, 3.589, 16.829], [10.138, 0.846, 14.333], [3.23, 5.603, 20.934], [9.698, 9.499, 19.999], [1.793, 6.325, 19.058], [5.231, 2.151, 16.344], [9.442, 2.74, 16.094], [1.938, 9.242, 19.196], [4.172, 0.014, 18.892], [2.412, 7.369, 12.282], [6.295, 3.113, 22.3], [9.093, 3.656, 17.335], [1.499, 2.388, 15.373], [2.781, 1.549, 15.007], [9.502, 0.485, 19.641], [8.873, 5.093, 16.705], [5.94, 1.196, 17.259], [7.88, 8.682, 17.687], [3.68, 1.786, 16.323], [0.198, 6.176, 12.532], [5.756, 1.933, 14.917]]}, "structure_after_r2SCAN": {"cell_angstrom": [10.5, 10.5, 32.0], "elements": "O Si O Si O O O O O O Si O Si O O O O Si O Si O O O Si O O Si O O O O Si Si Si O O Si O Si O O O O O O O Si Si Si O Si O Si Si O Si O O O O Si O Si Si O O O O O O Si O O Hf O O O O O O O Hf O O Hf O O Hf Hf Hf Hf O O O O O Hf O O O O O Hf O Hf Hf Hf O Hf O Hf Hf O O O Hf O Hf Hf O O O O Hf O O O O O O Hf O O Hf O O Hf O O Hf Hf O O O P O O O O P P O O P O O P P O O P O P O O O O O O O P O O O O O P O P P O O O O O O", "tags": "100011000101101101011011100110011111000111001110001001111000010000000100112112122211122211122211212112212121122112112112212212222112221121122211111111111111111111111111111111111111111111", "positions_angstrom": [[1.646, 3.267, 10.01], [8.499, 0.38, 6.329], [6.005, 5.307, 7.921], [9.253, 5.872, 6.864], [5.288, 1.177, 12.201], [6.732, 3.648, 9.976], [2.183, 1.842, 8.109], [8.112, 10.235, 7.772], [0.698, 2.908, 6.189], [6.765, 8.724, 8.836], [9.8, 2.844, 7.036], [2.67, 5.607, 10.331], [1.026, 1.882, 9.224], [5.594, 0.103, 7.302], [3.706, 2.438, 13.931], [7.693, 2.109, 11.592], [1.512, 9.627, 7.778], [6.453, 6.827, 11.431], [10.091, 1.973, 8.373], [8.195, 7.947, 9.147], [4.1, 3.962, 9.264], [7.318, 10.379, 5.317], [6.36, 0.716, 9.789], [5.254, 2.264, 13.405], [7.19, 9.944, 11.914], [7.854, 5.862, 6.031], [1.434, 7.113, 6.014], [9.893, 10.286, 11.996], [2.857, 8.185, 9.73], [1.994, 0.681, 5.749], [9.397, 4.352, 7.402], [10.383, 9.723, 10.589], [9.94, 9.844, 13.544], [10.628, 2.24, 14.722], [6.883, 7.671, 12.773], [4.881, 7.214, 11.037], [5.011, 2.874, 6.114], [5.503, 6.865, 5.814], [4.252, 7.87, 5.821], [7.688, 7.067, 10.397], [0.537, 8.22, 11.048], [0.813, 0.475, 10.049], [9.069, 6.907, 8.127], [4.816, 9.271, 5.105], [9.283, 9.103, 9.614], [6.417, 5.301, 11.698], [7.157, 3.787, 11.642], [2.5, 8.381, 8.17], [2.096, 2.129, 6.505], [8.59, 2.023, 6.306], [3.302, 7.056, 10.82], [5.71, 4.23, 5.533], [5.738, 3.947, 8.797], [9.79, 4.725, 12.996], [8.738, 4.376, 11.87], [6.664, 0.909, 11.382], [10.537, 3.365, 13.527], [1.685, 7.072, 7.634], [0.053, 6.23, 5.896], [9.991, 10.393, 6.023], [1.025, 9.971, 6.248], [6.212, 3.453, 13.003], [6.66, 10.376, 8.484], [6.28, 5.552, 6.32], [3.852, 8.416, 7.288], [5.303, 1.534, 5.232], [3.381, 3.003, 6.08], [5.571, 2.79, 7.658], [1.128, 8.597, 5.42], [0.476, 8.458, 13.518], [5.718, 0.02, 5.679], [2.946, 6.941, 5.329], [3.0, -0.027, 20.745], [6.074, 4.158, 18.481], [6.775, 8.654, 24.928], [5.879, 2.272, 19.598], [8.61, 9.942, 23.028], [6.772, 3.407, 24.93], [1.432, 1.841, 21.891], [8.525, 3.081, 26.741], [8.524, 8.332, 26.742], [5.022, 4.521, 25.223], [5.007, 7.129, 22.701], [1.541, -0.4, 23.128], [10.292, 0.731, 22.684], [10.273, 8.655, 24.925], [1.531, 0.638, 26.688], [8.523, 9.77, 25.215], [0.774, 2.616, 20.062], [3.113, 0.769, 22.549], [6.553, 5.595, 22.586], [10.276, 0.68, 24.734], [5.025, 0.638, 26.688], [3.271, 3.408, 24.93], [10.241, 3.326, 18.321], [8.866, 2.019, 23.069], [5.025, 9.769, 25.216], [4.965, 10.083, 22.99], [1.522, 3.079, 26.748], [9.676, 6.647, 20.669], [7.196, 5.729, 18.694], [6.774, 5.931, 24.739], [3.273, 7.185, 26.32], [2.41, 3.493, 19.317], [3.273, 1.932, 26.315], [6.479, 0.083, 19.0], [10.274, 1.934, 26.316], [4.86, 4.661, 23.14], [0.876, 7.472, 19.839], [1.519, 8.332, 26.742], [1.524, 4.519, 25.223], [10.338, 5.505, 22.292], [10.055, 7.278, 18.155], [3.276, 0.685, 24.728], [9.593, 1.089, 20.744], [3.21, 5.999, 22.615], [5.019, 3.079, 26.744], [8.088, 7.272, 19.436], [5.792, 8.638, 21.56], [10.277, 3.404, 24.929], [8.516, 0.642, 26.686], [1.6, 4.818, 23.14], [1.53, 5.891, 26.692], [1.522, 9.771, 25.215], [8.469, 5.033, 23.018], [3.278, 5.935, 24.736], [3.272, 8.659, 24.933], [10.273, 5.93, 24.738], [8.525, 5.89, 26.694], [4.208, 5.002, 18.46], [7.26, 0.961, 22.772], [6.772, 0.681, 24.73], [5.025, 8.328, 26.742], [6.774, 7.182, 26.32], [10.43, 4.035, 21.048], [1.531, 6.972, 21.7], [10.274, 7.187, 26.318], [6.554, 0.142, 21.047], [7.176, 7.103, 21.397], [6.772, 1.933, 26.313], [8.526, 4.52, 25.221], [5.024, 5.888, 26.698], [4.122, 8.303, 20.516], [8.496, 0.342, 18.697], [3.027, 4.045, 10.399], [5.801, 4.4, 20.618], [0.541, 0.817, 18.882], [8.492, 9.204, 13.9], [2.553, 0.144, 14.105], [5.55, 2.9, 21.02], [3.436, 9.435, 19.705], [4.244, 2.356, 21.556], [6.613, 8.683, 19.6], [2.979, 4.928, 19.365], [5.995, 9.574, 14.191], [9.27, 7.194, 15.778], [7.032, 9.142, 13.277], [9.849, 5.777, 15.565], [10.213, 9.362, 16.563], [3.504, 3.626, 11.707], [9.444, 8.211, 17.034], [7.812, 3.176, 17.659], [0.899, 7.504, 12.371], [0.787, 5.595, 15.412], [9.02, 5.341, 14.299], [5.271, 3.134, 16.83], [10.221, 0.729, 14.305], [3.397, 5.196, 20.808], [9.986, 9.223, 19.951], [1.902, 5.942, 18.975], [5.331, 1.738, 16.251], [9.623, 2.663, 15.95], [2.207, 8.836, 19.054], [4.438, -0.398, 18.783], [2.438, 7.332, 12.251], [6.638, 2.754, 22.066], [9.228, 3.463, 17.242], [1.662, 2.218, 15.286], [2.901, 1.39, 14.772], [9.8, 0.176, 19.476], [9.184, 4.97, 16.748], [6.1, 0.765, 17.089], [8.028, 8.368, 17.583], [3.82, 1.227, 16.082], [0.248, 6.097, 12.471], [5.941, 1.747, 14.833]]}, "run_times": ["melt and quench of 2 cells with the learned potential PET-MAD, 64 runs (186 atoms): 3,452 to 8,199 s each on 4 vCPUs (AMD EPYC, Intel Xeon).", "r²SCAN relaxation, 126 runs (186 atoms): 158 to 898 s each on 16 vCPUs (AMD EPYC, Intel Xeon).", "HSE06 single point, 4 runs (186 atoms): 742 to 1,096 s each on 16 vCPUs (AMD EPYC)."]}